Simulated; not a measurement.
{"material": "amorphous Zr₆₇Hf₃₃ oxide", "family": "amorphous high-κ oxides", "design": {"base": "Zr", "second": "Hf", "second_percent": 33, "third": null, "third_percent": 0, "fourth": null, "fourth_percent": 0, "nitrogen": 0}, "nominal_atomic_percent": {"Hf": 11.0, "O": 66.67, "Zr": 22.33}, "method": "One cell of this glass, which learned potentials quenched from the melt and DFT then relaxed. One cell's values scatter about the glass's. Springs kept the hot anions from pairing. So fast a quench leaves more disorder than a real glass has, and the composition may really crystallise or unmix. VASP then calculated the cells in r²SCAN+rVV10 at one k-point, without spin. A cell counts as relaxed if no force is over 0.15 eV/Å. A learned potential proposes how the ions follow a strain or a field, and directions in which it slides are pinned. That can leave one cell's modulus a fifth too high. The moduli are Voigt's averages, an upper bound. Neighbours are counted within 1.32 times the cation's usual distance to its three nearest anions, and their means are over the cations. The mean bond length averages each kind of bond's median. The formation energy is from the elements' crystals and molecules, whose runs had their own cutoff and k-meshes, with no correction. The electrons' responses are plain r²SCAN's. The spectrum is of independent electrons on a finer mesh, with the empty bands raised by HSE06's shift. Tauc's line is fitted where α is 30,000 to 200,000 per cm, and no gap is given where it ends well below the cells' lowest transitions. The index is at 633 nm, from ε∞ in a finite field, with that spectrum's dispersion.", "check_against_measurements": {"summary": "Against measurements on dense films and bulk glasses of oxides and oxynitrides, this method's mean error, and its root-mean-square error in a change, were: density 1% low and 5% (45 cases); Young's modulus 18% low and 21% (29 cases); index 1% high and 3% (34 cases); dielectric constant κ 3% low and 37% (76 cases); Tauc gap 13% low and 23% (31 cases, and 1 with no value). Over amorphous materials of all sorts, they were 1% high and 2% for 50 bond lengths, and 1% high and 13% for 53 coordination numbers. No formation energy or thermal conductivity was compared.", "properties": {"density": {"bar": "met", "least_change_taken_as_resolved": "12%"}, "Young's modulus": {"bar": "missed, with an error in a change of 21% (23% among films), against a bar of 11% and 64% for predicting no change", "least_change_taken_as_resolved": "26%"}, "refractive index": {"bar": "missed, with an error in a change of 4.1% among films, against a bar of 3.5% and 19% for predicting no change", "least_change_taken_as_resolved": "7%"}, "dielectric constant κ": {"bar": "missed, with an error in a change of 37% (45% among films), against a bar of 15% and 90% for predicting no change", "least_change_taken_as_resolved": "57%"}, "Tauc gap": {"bar": "missed, with an error in a change of 23%, against a bar of 9% and 39% for predicting no change", "least_change_taken_as_resolved": "26%"}, "mean bond length": {"bar": "missed, with an error in a change of 2.7% among films, against a bar of 2% and 22% for predicting no change", "least_change_taken_as_resolved": "4%"}, "mean coordination number": {"bar": "missed, with an error in a change of 13% (15% among films), against a bar of 10% and 69% for predicting no change", "least_change_taken_as_resolved": "17%"}}}, "known_limit": "In the comparison with measurements, five of nine films with much La or Zr had a calculated κ of 1.6 to 1.8 times the measured one, though two of LaLuO₃ had a third too little. So a rise in κ that comes from adding either may not be real.", "atoms_in_the_cell": {"Hf": 11, "O": 66, "Zr": 22}, "density_g_per_cm3": 6.94, "youngs_modulus_gpa": 142.336, "mean_coordination": 6.545, "mean_bond_length_angstrom": 2.129, "formation_energy_ev_per_atom": -3.681, "static_dielectric_constant": 24.142, "refractive_index": 2.184, "tauc_gap_ev": 5.144, "bulk_modulus_gpa": 138.972, "shear_modulus_gpa": 53.538, "electronic_dielectric_constant": 4.611, "hse06_gap_between_levels_at_gamma_ev": 5.187, "failures": [], "structure_from_the_learned_potential": {"cubic_cell_side_angstrom": 10.67, "positions_angstrom": {"Hf": [[0.258, 3.459, 1.14], [5.742, 4.943, 1.328], [8.591, 5.425, 3.215], [5.37, 6.159, 5.282], [7.197, 8.461, 7.859], [1.228, 0.14, 5.235], [7.798, 10.463, 10.513], [10.469, 9.228, 8.246], [2.582, 7.859, 6.836], [0.663, 2.465, 7.594], [6.553, 1.887, 3.074]], "O": [[1.626, 7.673, 2.868], [1.73, 4.413, 10.522], [10.556, 2.677, 9.674], [1.773, 6.804, 5.364], [8.776, 5.663, 8.815], [8.885, 9.476, 6.98], [3.304, 3.304, 4.631], [10.667, 7.214, 0.279], [4.971, 4.569, 6.415], [2.179, 1.531, 6.399], [8.732, 8.234, 9.17], [7.701, 1.808, 9.827], [3.55, 9.591, 7.131], [1.68, 4.052, 2.582], [9.061, 7.421, 3.299], [4.318, 9.471, 9.889], [4.322, 5.309, 10.174], [6.235, 9.019, 0.807], [2.215, 4.03, 7.807], [5.365, 9.118, 3.485], [8.489, 1.504, 3.764], [0.813, 3.727, 5.596], [3.464, 9.068, 1.577], [4.546, 1.236, 10.24], [0.359, 0.516, 8.071], [7.6, 6.356, 1.506], [6.49, 9.413, 6.206], [8.451, 4.312, 4.99], [4.323, 7.863, 5.483], [2.259, 1.793, 9.116], [4.645, 1.166, 7.177], [6.815, 6.446, 3.991], [4.5, 1.17, 2.676], [3.672, 6.513, 7.929], [1.673, 9.74, 9.688], [6.765, 4.542, 10.339], [6.069, 0.966, 4.779], [9.947, 1.588, 1.23], [0.654, 10.178, 1.428], [1.041, 1.535, 3.672], [10.629, 5.672, 3.904], [3.823, 5.895, 3.942], [10.114, 1.242, 5.795], [6.755, 6.475, 6.926], [8.644, 9.295, 1.375], [9.668, 3.638, 7.508], [4.972, 6.821, 1.794], [6.173, 7.191, 9.291], [2.914, 9.872, 4.472], [9.643, 10.381, 9.849], [1.097, 7.346, 8.24], [4.289, 3.503, 1.494], [2.684, 7.248, 10.514], [10.592, 9.689, 4.073], [9.664, 3.702, 2.733], [6.786, 3.878, 2.716], [7.537, 1.517, 6.869], [0.888, 9.089, 6.387], [9.542, 6.88, 6.173], [7.975, 9.748, 3.8], [4.701, 3.28, 8.627], [7.125, 3.841, 7.943], [1.993, 2.017, 0.969], [9.5, 4.695, 0.376], [6.81, 0.77, 1.46], [6.702, 10.202, 8.844]], "Zr": [[8.106, 0.157, 5.585], [2.807, 2.33, 2.891], [7.168, 8.289, 2.697], [3.411, 3.168, 10.342], [3.632, 3.009, 6.714], [2.136, 5.864, 9.164], [0.615, 0.79, 10.353], [8.675, 3.622, 9.456], [9.954, 2.908, 4.588], [1.882, 5.001, 4.354], [4.673, 7.634, 10.611], [6.319, 1.798, 8.31], [8.851, 6.681, 10.546], [8.6, 5.294, 6.799], [3.356, 0.089, 8.75], [5.672, 5.209, 8.515], [3.596, 7.946, 3.364], [4.812, 10.133, 5.395], [10.611, 7.629, 4.631], [4.841, 10.536, 1.107], [9.627, 10.638, 2.556], [1.431, 8.414, 0.979]]}}, "structure_relaxed_by_dft": {"cubic_cell_side_angstrom": 10.634, "positions_angstrom": {"Hf": [[0.228, 3.461, 1.079], [5.685, 4.907, 1.363], [8.573, 5.454, 3.269], [5.352, 6.155, 5.247], [7.201, 8.419, 7.791], [1.164, 0.129, 5.476], [7.85, 10.381, 10.408], [10.485, 9.129, 8.201], [2.609, 7.782, 6.812], [0.67, 2.49, 7.547], [6.597, 1.842, 3.055]], "O": [[1.562, 7.715, 2.919], [1.736, 4.373, 10.536], [10.496, 2.552, 9.613], [1.796, 6.717, 5.373], [8.377, 5.701, 8.777], [8.891, 9.428, 6.941], [3.323, 3.323, 4.574], [10.612, 7.21, 0.235], [4.966, 4.593, 6.397], [2.22, 1.66, 6.334], [8.695, 8.301, 9.194], [7.697, 1.765, 9.791], [3.416, 9.597, 7.045], [1.5, 3.898, 2.669], [9.027, 7.477, 3.327], [4.24, 9.42, 9.804], [4.354, 5.278, 10.178], [6.211, 8.967, 0.769], [2.229, 4.009, 7.84], [5.32, 9.112, 3.477], [8.548, 1.533, 3.761], [0.837, 3.787, 5.615], [3.445, 9.048, 1.556], [4.532, 1.236, 10.157], [0.702, 0.299, 7.682], [7.602, 6.278, 1.517], [6.478, 9.381, 6.167], [8.507, 4.252, 4.973], [4.299, 7.847, 5.483], [2.192, 1.768, 9.116], [4.629, 1.14, 7.129], [6.803, 6.463, 3.98], [4.525, 1.15, 2.637], [3.678, 6.504, 7.984], [1.611, 9.659, 9.714], [6.725, 4.411, 10.36], [6.068, 1.01, 4.773], [9.911, 1.571, 1.253], [0.645, 10.13, 1.508], [1.023, 1.468, 3.749], [10.592, 5.646, 3.886], [3.814, 5.913, 3.882], [10.098, 1.473, 5.887], [6.712, 6.481, 6.856], [8.651, 9.236, 1.318], [9.74, 3.818, 7.625], [5.011, 6.829, 1.796], [6.166, 7.19, 9.263], [2.875, 9.912, 4.483], [9.681, 10.484, 9.618], [1.084, 7.3, 8.24], [4.183, 3.507, 1.524], [2.663, 7.147, 10.56], [10.352, 9.784, 4.292], [9.494, 3.774, 2.56], [6.661, 3.834, 2.781], [7.535, 1.4, 6.901], [0.87, 8.865, 6.297], [9.513, 6.846, 6.176], [7.829, 9.814, 3.688], [4.701, 3.271, 8.592], [7.105, 3.73, 7.877], [1.993, 1.986, 1.001], [9.563, 4.735, 0.18], [6.823, 0.745, 1.398], [6.66, 10.141, 8.807]], "Zr": [[8.149, 0.168, 5.552], [2.802, 2.227, 2.923], [7.108, 8.263, 2.658], [3.416, 3.144, 10.306], [3.669, 3.029, 6.692], [2.11, 5.82, 9.157], [0.65, 0.761, 10.429], [8.609, 3.588, 9.409], [10.13, 2.926, 4.375], [1.926, 4.989, 4.32], [4.648, 7.599, 10.562], [6.277, 1.738, 8.311], [8.766, 6.672, 10.5], [8.575, 5.244, 6.746], [3.256, 0.079, 8.68], [5.756, 5.189, 8.517], [3.558, 7.985, 3.366], [4.798, 10.146, 5.378], [10.591, 7.634, 4.644], [4.858, 10.503, 1.049], [9.563, 10.591, 2.584], [1.402, 8.362, 0.975]]}}, "run_times": ["melt and quench on the learned potential PET-MAD-S 1.6 (with VASP's single points, to correct its pressure), 6 runs (99 to 102 atoms): 7,185 to 13,682 s each on 4 vCPUs (AMD EPYC).", "r²SCAN+rVV10 relaxation in VASP, 6 runs (99 to 102 atoms): 264 to 718 s each on 16 vCPUs (AMD EPYC, Intel Xeon).", "r²SCAN response to a field in VASP, 4 runs (99 to 102 atoms): 915 to 2,194 s each on 16 vCPUs (AMD EPYC, Intel Xeon).", "r²SCAN+rVV10 force constants in VASP, 4 runs (99 to 102 atoms): 515 to 767 s each on 16 vCPUs (AMD EPYC, Intel Xeon).", "r²SCAN+rVV10 elastic constants in VASP, 6 runs (99 to 102 atoms): 757 to 1,165 s each on 16 vCPUs (AMD EPYC, Intel Xeon).", "HSE06 levels in VASP, 4 runs (99 to 102 atoms): 232 to 417 s each on 16 vCPUs (AMD EPYC, Intel Xeon).", "r²SCAN optical spectrum in VASP, 4 runs (99 to 102 atoms): 616 to 1,176 s each on 16 vCPUs (AMD EPYC, Intel Xeon)."]}